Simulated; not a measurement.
{"formula": "Ca2Nb2O7", "space_group": "P-1", "property": "refractive index and optical absorption", "method": {"name": "r²SCAN by independent particles, moved to HSE06's gap, without excitons, local fields, phonons or spin–orbit coupling", "program": "dft", "known_error": "In our tests on 54 crystals with direct gaps over 1.2 eV, it missed the refractive index measured below the gap by 3% on average, while Abbe numbers were about a quarter too high, and absorption near the edge was often only half the measured."}, "notes": ["The onsets share the error of HSE06's gap. In our tests on 35 oxides of early transition metals to which it gave over 4 eV, HSE06's gap was always wider than the measured one, mostly an edge of absorption, by 1.0 eV on average.", "Coordinates of k are in the reciprocal axes of the conventional cell.", "The remaining notes are on the crystal's structure and ground state.", "In a wide-gap oxide of Ti, V, Nb, Ta, Mo or W, the gap in r²SCAN is typically 0 to 15% below the measured edge of absorption, by our tests."], "structure": {"cell": {"a": 6.922, "b": 7.282, "c": 7.302, "alpha": 82.17, "beta": 80, "gamma": 64.12}, "sites": [["Ca", "2i", 0.2417, 0.3467, 0.3411], ["Ca", "2i", 0.252, 0.743, 0.9678], ["Nb", "2i", 0.2342, 0.8429, 0.453], ["Nb", "2i", 0.2898, 0.2426, 0.839], ["O", "2i", 0.0494, 0.14, 0.4248], ["O", "2i", 0.1325, 0.1065, 0.9638], ["O", "2i", 0.1338, 0.4245, 0.6647], ["O", "2i", 0.2769, 0.6627, 0.2838], ["O", "2i", 0.3421, 0.3789, 0.0114], ["O", "2i", 0.3853, 0.7445, 0.6529], ["O", "2i", 0.4521, 0.9438, 0.2898]], "relaxed_in": "r²SCAN", "starting_structure": "a guess, made by putting other elements into another crystal's structure, and relaxing or resizing it with learned potentials"}, "values": {"refractive_index_at_long_wavelengths": 1.89, "electronic_permittivity": 3.59, "refractive_index_at_589_nm": 1.93, "refractive_index_at_589_nm_by_polarisation": {"at 16° from b": 1.89, "nearly perpendicular to the bc plane": 1.93, "at 9° from c": 1.96}, "birefringence_at_long_wavelengths": 0.068, "birefringence_at_589_nm": 0.074, "abbe_number": 39, "onset_of_direct_absorption_at_1_per_μm_eV": 5.8, "onset_above_band_gap_eV": 0.07, "onset_of_direct_absorption_at_10_per_μm_eV": 6.15, "direct_absorption_at_589_nm_per_μm": 0, "efficiency_of_an_ideal_solar_cell_0.5_μm_thick_by_direct_absorption_percent": 0.0}, "measured": ["Measured on Ca2Nb2O7 (phase not stated): refractive index 1.97 (single crystal, least principal value).", "Measured on Ca2Nb2O7 (phase not stated): refractive index 2.16 (single crystal, middle principal value)."], "ground_state": {"method": "r²SCAN", "program": "dft", "energy_above_hull_meV_per_atom": 62, "magnetic_order": "none"}, "notes_on_the_results": {"notes": ["Every transition is moved up by 1.14 eV, which makes the least direct gap 5.77 eV, as in HSE06. The band gap in HSE06 is 5.74 eV, and without phonons nothing is absorbed between the two.", "The transition across r²SCAN's least direct gap, at a point near k = (0.07, −0.13, 0.28), is weak: its Kane energy 2|p|²/m is 0.02 eV, as a mean over polarisations. The first transition at that point whose mean Kane energy is 1 eV or more lies 1.26 eV higher.", "Some polarisation reaches 1 per μm at 5.79 eV, and at 6.06 eV all of them do, a spread of 0.27 eV. The first polarisation lies at 30° from a and the last at 49° from c, 59° apart.", "Up to 13 eV, the mean ε₂, smoothed, has peaks of 4.8 at 7.5 eV, 5.8 at 8.9 eV and 5.6 at 9.9 eV.", "The remaining notes are on the crystal's structure and ground state.", "The crystal lies 62 meV per atom above another structure of this formula, in space group Pna2_1."]}, "run_times": {"this_property": ["HSE06 single point with band energies (22 atoms, 3×3×3 k-mesh, bands at 11 k-points): 41 s on 16 vCPUs (AMD EPYC).", "r²SCAN single point with independent-particle optics, 2 runs (22 atoms, 60 k-points): 15 s (1 k-point for the optics, 83 empty bands) and 5.0 min (109 empty bands) on 16 vCPUs (AMD EPYC).", "Together these used 94 vCPU-minutes."]}}